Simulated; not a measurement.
{"material": "amorphous Sb₂₄As₁₈Se₅₈", "nominal_atomic_percent": {"As": 18.0, "Sb": 24.0, "Se": 58.0}, "how_its_cells_were_made": "A learned potential (a NEP) cooled 6 melts of about 100 atoms (starting temperature 1200 K) at 0.7 K/ps, under 0.3 GPa, and another, PET-MAD, annealed them. VASP, in r²SCAN+rVV10 without spin, then relaxed each glass's atoms and volume at 0 K. The melts were cooled under a load, which was chosen to bring six trial glasses near their measured densities. So fast a quench leaves more disorder than a real glass has, and the composition may really crystallise or unmix.", "cell": "Number 1 of 6. One cell's values scatter about the glass's.", "atoms_in_the_cell": {"As": 18, "Sb": 24, "Se": 58}, "structure": {"method": "A learned potential's quench, last relaxed in r²SCAN+rVV10 by our DFT code.", "cubic_cell_side_angstrom": 14.413, "positions_angstrom": {"As": [[12.15, 13.49, 1.66], [8.03, 13.91, 9.38], [11.55, 5.22, 2.17], [7.48, 4.62, 12.08], [9.47, 11.49, 7.42], [1.83, 2.08, 8.63], [8.06, 6.84, 3.22], [12.01, 1.92, 1.39], [6.42, 2.17, 8.5], [13.89, 10.0, 1.42], [8.16, 3.94, 8.7], [13.04, 2.81, 13.64], [4.65, 3.79, 9.29], [7.07, 11.59, 9.97], [6.19, 9.61, 12.33], [12.53, 11.4, 8.63], [1.93, 2.3, 14.28], [8.34, 3.89, 5.32]], "Sb": [[4.65, 13.09, 5.79], [6.2, 13.56, 0.96], [0.77, 6.23, 3.22], [4.16, 10.19, 3.58], [3.29, 7.15, 10.74], [4.73, 4.53, 6.64], [5.36, 1.57, 12.22], [13.55, 0.19, 10.31], [11.62, 4.51, 9.15], [9.1, 9.13, 0.14], [12.3, 10.08, 12.07], [0.89, 11.78, 2.94], [10.32, 14.1, 12.61], [12.23, 11.67, 4.94], [1.24, 0.73, 5.26], [3.55, 5.33, 0.43], [0.32, 4.6, 6.22], [3.11, 11.05, 9.81], [2.28, 9.66, 13.5], [2.5, 8.58, 6.74], [4.32, 6.61, 3.66], [8.67, 0.93, 2.99], [13.32, 7.76, 8.93], [11.11, 5.7, 12.57]], "Se": [[8.24, 8.31, 12.24], [6.09, 5.53, 10.18], [14.33, 12.14, 10.14], [8.72, 13.13, 1.65], [7.53, 10.21, 8.05], [9.73, 2.54, 1.14], [10.4, 14.13, 9.99], [13.98, 2.74, 7.94], [4.89, 7.89, 5.86], [5.32, 8.37, 2.06], [12.28, 6.13, 7.19], [8.66, 6.55, 0.92], [6.24, 3.52, 13.78], [12.96, 5.2, 14.41], [11.71, 8.28, 13.82], [1.25, 8.55, 4.37], [3.58, 0.57, 13.88], [9.74, 2.89, 7.07], [1.82, 6.02, 7.75], [1.24, 8.71, 11.22], [0.14, 13.91, 1.65], [12.73, 7.07, 3.19], [6.39, 5.06, 3.25], [11.79, 11.01, 1.94], [6.55, 10.5, 0.06], [13.22, 5.6, 10.97], [4.52, 7.7, 12.97], [3.62, 11.55, 12.32], [3.04, 11.5, 1.52], [6.12, 11.82, 4.02], [7.26, 5.52, 6.79], [1.45, 1.23, 10.86], [6.28, 1.47, 2.16], [6.92, 14.02, 12.84], [9.84, 5.65, 4.48], [10.88, 8.47, 9.75], [3.2, 14.25, 3.89], [2.74, 3.3, 1.9], [5.81, 2.17, 6.16], [10.15, 11.44, 12.66], [1.97, 14.31, 7.65], [11.62, 14.05, 3.94], [9.79, 10.7, 5.2], [4.59, 8.91, 9.27], [12.97, 14.34, 12.83], [2.76, 11.37, 6.25], [12.89, 3.42, 3.07], [13.64, 9.84, 7.17], [5.06, 12.74, 9.25], [1.49, 6.96, 0.86], [8.17, 2.59, 11.02], [12.45, 13.22, 7.08], [11.1, 2.91, 12.23], [2.36, 3.08, 5.42], [14.26, 11.14, 13.73], [9.73, 6.31, 9.72], [2.5, 4.12, 12.76], [8.36, 13.64, 7.05]]}}, "density": {"method": "The volume that VASP's r²SCAN+rVV10 gave after the learned potential's quench.", "known_error": "It was about 4% under the measured density in 32 chalcogenide glasses and films.", "g_per_cm3": 4.91}, "thermal_conductivity": {"method": "Calculated by the harmonic theory of Allen and Feldman, in r²SCAN+rVV10 without spin, by our plane-wave PAW DFT code. That relaxed the cell's atoms again at its volume, to 0.003 eV/Å, and found its force constants by perturbation theory, at 300 eV and Γ. They were interpolated to 4×4×4 wavevectors, with the long-ranged forces of the Born charges. A mode's diffusivity sums its couplings to the others by the heat flux, and we gave that sum's delta function a Gaussian's standard deviation of 0.35 meV, which is four spacings of the lower half of the modes. The modes have Bose–Einstein statistics, and the structure is frozen at every temperature. Anharmonicity, the long free paths of sound waves, any electrons' heat and a film's interfaces are left out.", "known_error": "It usually reads low, and it failed its check on changes. For about 35 chalcogenide glasses and films at room temperature, it gave a median of about 0.75 of the measured value, and 0.6 to 1.15 for eight in ten. Most bulk selenides read about 0.7, as did Ge₂Sb₂Te₅, the best-measured film, while one laboratory's films and two Te-rich glasses mostly read high. It followed the changes among bulk Ge–Ga–Se glasses, but among like tellurides it did worse than assuming none. Other temperatures are unchecked, and many such glasses soften or crystallise below 600 K.", "at_300_k_w_per_m_k": 0.152, "along_x_y_and_z_at_300_k_w_per_m_k": [0.145, 0.151, 0.16], "by_temperature_w_per_m_k": {"100 K": 0.135, "150 K": 0.145, "200 K": 0.149, "250 K": 0.151, "300 K": 0.152, "400 K": 0.153, "500 K": 0.154, "600 K": 0.154}}, "dielectric_response": {"method": "Perturbation theory in r²SCAN+rVV10 by our DFT code, on one shifted k-point, with the ions' part from the harmonic modes at Γ. One soft mode can dominate that part in a cell.", "known_error": "These weren't checked against measurements, and defect levels in a quenched cell's gap can inflate them. In 99 chalcogenide cells the electronic constant was a median 6% above that of a method in VASP, and the static one 9%. In this cell, the program warned that the k-points may be too few for this response.", "electronic_dielectric_constant": 10.4, "static_dielectric_constant": 25.7, "mean_born_charges_e": {"As": 1.77, "Sb": 3.24, "Se": -1.89}}, "run_times": ["r²SCAN+rVV10 relaxation, perturbation theory with a field and Allen–Feldman sums in our DFT code (100 atoms): 1,099 s on 16 vCPUs (AMD EPYC)."]}